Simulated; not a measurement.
{"formula": "CoReO4", "space_group": "Cmmm", "property": "altermagnetism and spin splitting", "method": {"name": "r²SCAN+U (U = 2.3 eV on Co)", "program": "dft", "known_error": "Its classing of a given order agreed with a second analysis for all 137 antiferromagnets in our tests, so it is as sure as the calculated order and structure."}, "notes": ["These values belong to the calculated collinear order, which may well not be the real one, and another order would have others.", "The values leave out spin–orbit coupling.", "The remaining notes are on the crystal's structure and ground state.", "A non-collinear magnetic order, of which none was calculated, may be lower.", "The magnetic orders were compared without spin–orbit coupling, which is strong on Re, and can change which is lowest.", "r²SCAN+U can choose the wrong magnetic order, or give one to a crystal that really has none."], "caution": "The crystal's structure or ground state is in some doubt; see the notes after the results.", "values": {"is_altermagnet": false, "largest_spin_moment_within_a_sphere_μB": 2.54}, "structure": {"cell": {"a": 6.413, "b": 6.572, "c": 3.073}, "sites": [["Co", "2a", 0, 0, 0], ["Re", "2c", 0.5, 0, 0.5], ["O", "4h", 0.2156, 0, 0.5], ["O", "4i", 0, 0.3104, 0]], "relaxed_in": "r²SCAN+U (U = 2.3 eV on Co)", "starting_structure": "a calculated one from the Materials Project"}, "ground_state": {"method": "r²SCAN+U", "program": "dft", "energy_above_hull_meV_per_atom": 34, "magnetic_order": "antiferromagnetic"}, "notes_on_the_results": {"notes": ["In the calculated order, spins are parallel out to 3.07 Å, and opposed in all of the Co–Co pairs at 4.58 Å and in all at 4.61 Å. The real crystal's pattern can be another.", "It isn't an altermagnet, since a translation takes one spin's atoms to the other's, which makes the two spins' bands the same at every k-point. None of the orders that were searched is one.", "The remaining notes are on the crystal's structure and ground state.", "The crystal lies 34 meV per atom above another structure of this formula, one from our own calculations in space group C2/m.", "The crystal has moments on Re, which has no U, and in our tests on such compounds the gap in r²SCAN+U was typically a third of HSE06's."]}}